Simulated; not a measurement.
{"series": "Core levels after adsorption of SiMe3(OEt) on Ru(0001)", "what_changes": "how the surface is ended", "about": "These values are gathered from the members' own records, and the series may have further members that aren't given here. A pair of members is compared in the methods that have both. The methods disagree on it if two put it in opposite orders, each by more than any stated margin, and it's otherwise too close to tell if one is within that margin. Signs are counted likewise. A percentage is null where the mean size is within the margin. Agreement between methods doesn't show that they're right.", "quantities": [{"quantity": "Si 2p3/2 binding energy from the Fermi level, in eV", "methods_and_checks": ["Plane-wave PAW DFT in VASP 6.6.1, as the difference of total energies with and without a core hole, corrected on a surface for the hole's periodic images. Each functional takes the same structure, which r²SCAN+rVV10 in our DFT code relaxed, mostly from a learned potential's proposal. Each element's binding energies are tied to one measured line, so the functionals' agreement on their size shows little, and it's their changes between members that test them. The runs have a frozen core, and on our test molecules r²SCAN's 2p shifts of Al, Si, P and S were on average 6 to 7% larger than all-electron PySCF's, by up to 0.6 eV, and some metals' were off by as large a share or more. A small shift whose initial- and final-state parts nearly cancel can be off by a larger one. A member with unlike atoms of an element gives the sort that its note names. Unless the quantity names an element, that atom can be of another element from one member to the next, as the one that binds comes first. Outside metals each face has its own zero, its vacuum level, so a change of binding energy between faces includes that of their potentials, and spectra wouldn't show it as it stands. Members can differ in their site and coverage, and their own records have the known errors."], "members": [{"member": "bare Ru(0001)", "note": "2p3/2 of Si in SiMe3(OEt), bonded to O and 3 C; its own record has a doubt; its sort is unchecked against measurements. With a hole in every cell the work function is under 2 eV, so the species probably draws too many electrons.", "r²SCAN": 101.35, "RPBE": 101.28, "PBEsol": 101.17}, {"member": "Ru(0001), with a quarter layer of O in hcp hollows (2×2)", "note": "2p3/2 of Si in SiMe3(OEt) (which has no bond to the surface), bonded to O and 3 C; its own record has a doubt; its sort is unchecked against measurements. With a hole in every cell the work function is under 2 eV, so the species probably draws too many electrons.", "r²SCAN": 100.91, "RPBE": 100.9, "PBEsol": 100.8}], "agreement": {"margin": 0.1, "all methods": {"on_each_member's_sign": {"agree": 2, "disagree": 0}, "on_each_pair's_order": {"agree": 1, "disagree": 0}}, "RPBE against r²SCAN": {"on_each_member's_sign": {"agree": 2, "disagree": 0}, "on_each_pair's_order": {"agree": 1, "disagree": 0}, "mean_difference": -0.04, "mean_absolute_difference_as_percent_of_the_mean_size": 0.0, "mean_absolute_difference_in_changes_between_members_as_percent_of_their_mean_size": 13.6}, "PBEsol against r²SCAN": {"on_each_member's_sign": {"agree": 2, "disagree": 0}, "on_each_pair's_order": {"agree": 1, "disagree": 0}, "mean_difference": -0.145, "mean_absolute_difference_as_percent_of_the_mean_size": 0.1, "mean_absolute_difference_in_changes_between_members_as_percent_of_their_mean_size": 15.9}}}, {"quantity": "shift from free SiMe3(OEt)'s Si bonded to O and 3 C, in eV", "methods_and_checks": ["Plane-wave PAW DFT in VASP 6.6.1, as the difference of total energies with and without a core hole, corrected on a surface for the hole's periodic images. Each functional takes the same structure, which r²SCAN+rVV10 in our DFT code relaxed, mostly from a learned potential's proposal. Each element's binding energies are tied to one measured line, so the functionals' agreement on their size shows little, and it's their changes between members that test them. The runs have a frozen core, and on our test molecules r²SCAN's 2p shifts of Al, Si, P and S were on average 6 to 7% larger than all-electron PySCF's, by up to 0.6 eV, and some metals' were off by as large a share or more. A small shift whose initial- and final-state parts nearly cancel can be off by a larger one. A member with unlike atoms of an element gives the sort that its note names. Unless the quantity names an element, that atom can be of another element from one member to the next, as the one that binds comes first. Outside metals each face has its own zero, its vacuum level, so a change of binding energy between faces includes that of their potentials, and spectra wouldn't show it as it stands. Members can differ in their site and coverage, and their own records have the known errors."], "members": [{"member": "bare Ru(0001)", "note": "2p3/2 of Si in SiMe3(OEt), bonded to O and 3 C; counted from free SiMe3(OEt)'s Si bonded to O and 3 C; its own record has a doubt; its sort is unchecked against measurements. With a hole in every cell the work function is under 2 eV, so the species probably draws too many electrons.", "r²SCAN": 0.16, "RPBE": 0.0, "PBEsol": 0.11}, {"member": "Ru(0001), with a quarter layer of O in hcp hollows (2×2)", "note": "2p3/2 of Si in SiMe3(OEt) (which has no bond to the surface), bonded to O and 3 C; counted from free SiMe3(OEt)'s Si bonded to O and 3 C; its own record has a doubt; its sort is unchecked against measurements. With a hole in every cell the work function is under 2 eV, so the species probably draws too many electrons.", "r²SCAN": -0.13, "RPBE": -0.23, "PBEsol": -0.13}], "agreement": {"margin": 0.1, "all methods": {"on_each_member's_sign": {"agree": 1, "disagree": 0, "too_close_to_tell": 1}, "on_each_pair's_order": {"agree": 1, "disagree": 0}}, "RPBE against r²SCAN": {"on_each_member's_sign": {"agree": 1, "disagree": 0, "too_close_to_tell": 1}, "on_each_pair's_order": {"agree": 1, "disagree": 0}, "mean_difference": -0.13, "mean_absolute_difference_as_percent_of_the_mean_size": 89.7, "mean_absolute_difference_in_changes_between_members_as_percent_of_their_mean_size": 20.7}, "PBEsol against r²SCAN": {"on_each_member's_sign": {"agree": 2, "disagree": 0}, "on_each_pair's_order": {"agree": 1, "disagree": 0}, "mean_difference": -0.025, "mean_absolute_difference_as_percent_of_the_mean_size": 17.2, "mean_absolute_difference_in_changes_between_members_as_percent_of_their_mean_size": 17.2}}}, {"quantity": "O 1s binding energy from the Fermi level, in eV", "methods_and_checks": ["Plane-wave PAW DFT in VASP 6.6.1, as the difference of total energies with and without a core hole, corrected on a surface for the hole's periodic images. Each functional takes the same structure, which r²SCAN+rVV10 in our DFT code relaxed, mostly from a learned potential's proposal. Each element's binding energies are tied to one measured line, so the functionals' agreement on their size shows little, and it's their changes between members that test them. The runs have a frozen core, and on our test molecules r²SCAN's 2p shifts of Al, Si, P and S were on average 6 to 7% larger than all-electron PySCF's, by up to 0.6 eV, and some metals' were off by as large a share or more. A small shift whose initial- and final-state parts nearly cancel can be off by a larger one. A member with unlike atoms of an element gives the sort that its note names. Unless the quantity names an element, that atom can be of another element from one member to the next, as the one that binds comes first. Outside metals each face has its own zero, its vacuum level, so a change of binding energy between faces includes that of their potentials, and spectra wouldn't show it as it stands. Members can differ in their site and coverage, and their own records have the known errors."], "members": [{"member": "bare Ru(0001)", "note": "1s of O in SiMe3(OEt), bonded to C and Si, and to Ru of the surface; its sort is unchecked against measurements", "r²SCAN": 532.42, "RPBE": 532.34, "PBEsol": 532.39}, {"member": "Ru(0001), with a quarter layer of O in hcp hollows (2×2)", "note": "1s of O in SiMe3(OEt) (which has no bond to the surface), bonded to C and Si; its sort is unchecked against measurements", "r²SCAN": 531.75, "RPBE": 531.73, "PBEsol": 531.76}], "agreement": {"margin": 0.1, "all methods": {"on_each_member's_sign": {"agree": 2, "disagree": 0}, "on_each_pair's_order": {"agree": 1, "disagree": 0}}, "RPBE against r²SCAN": {"on_each_member's_sign": {"agree": 2, "disagree": 0}, "on_each_pair's_order": {"agree": 1, "disagree": 0}, "mean_difference": -0.05, "mean_absolute_difference_as_percent_of_the_mean_size": 0.0, "mean_absolute_difference_in_changes_between_members_as_percent_of_their_mean_size": 9.0}, "PBEsol against r²SCAN": {"on_each_member's_sign": {"agree": 2, "disagree": 0}, "on_each_pair's_order": {"agree": 1, "disagree": 0}, "mean_difference": -0.01, "mean_absolute_difference_as_percent_of_the_mean_size": 0.0, "mean_absolute_difference_in_changes_between_members_as_percent_of_their_mean_size": 6.0}}}, {"quantity": "shift from free SiMe3(OEt)'s O bonded to C and Si, in eV", "methods_and_checks": ["Plane-wave PAW DFT in VASP 6.6.1, as the difference of total energies with and without a core hole, corrected on a surface for the hole's periodic images. Each functional takes the same structure, which r²SCAN+rVV10 in our DFT code relaxed, mostly from a learned potential's proposal. Each element's binding energies are tied to one measured line, so the functionals' agreement on their size shows little, and it's their changes between members that test them. The runs have a frozen core, and on our test molecules r²SCAN's 2p shifts of Al, Si, P and S were on average 6 to 7% larger than all-electron PySCF's, by up to 0.6 eV, and some metals' were off by as large a share or more. A small shift whose initial- and final-state parts nearly cancel can be off by a larger one. A member with unlike atoms of an element gives the sort that its note names. Unless the quantity names an element, that atom can be of another element from one member to the next, as the one that binds comes first. Outside metals each face has its own zero, its vacuum level, so a change of binding energy between faces includes that of their potentials, and spectra wouldn't show it as it stands. Members can differ in their site and coverage, and their own records have the known errors."], "members": [{"member": "bare Ru(0001)", "note": "1s of O in SiMe3(OEt), bonded to C and Si, and to Ru of the surface; counted from free SiMe3(OEt)'s O bonded to C and Si; its sort is unchecked against measurements", "r²SCAN": 0.13, "RPBE": -0.04, "PBEsol": 0.14}, {"member": "Ru(0001), with a quarter layer of O in hcp hollows (2×2)", "note": "1s of O in SiMe3(OEt) (which has no bond to the surface), bonded to C and Si; counted from free SiMe3(OEt)'s O bonded to C and Si; its sort is unchecked against measurements", "r²SCAN": -0.38, "RPBE": -0.49, "PBEsol": -0.37}], "agreement": {"margin": 0.1, "all methods": {"on_each_member's_sign": {"agree": 1, "disagree": 0, "too_close_to_tell": 1}, "on_each_pair's_order": {"agree": 1, "disagree": 0}}, "RPBE against r²SCAN": {"on_each_member's_sign": {"agree": 1, "disagree": 0, "too_close_to_tell": 1}, "on_each_pair's_order": {"agree": 1, "disagree": 0}, "mean_difference": -0.14, "mean_absolute_difference_as_percent_of_the_mean_size": 54.9, "mean_absolute_difference_in_changes_between_members_as_percent_of_their_mean_size": 11.8}, "PBEsol against r²SCAN": {"on_each_member's_sign": {"agree": 2, "disagree": 0}, "on_each_pair's_order": {"agree": 1, "disagree": 0}, "mean_difference": 0.01, "mean_absolute_difference_as_percent_of_the_mean_size": 3.9, "mean_absolute_difference_in_changes_between_members_as_percent_of_their_mean_size": 0.0}}}, {"quantity": "C 1s binding energy from the Fermi level, in eV", "methods_and_checks": ["Plane-wave PAW DFT in VASP 6.6.1, as the difference of total energies with and without a core hole, corrected on a surface for the hole's periodic images. Each functional takes the same structure, which r²SCAN+rVV10 in our DFT code relaxed, mostly from a learned potential's proposal. Each element's binding energies are tied to one measured line, so the functionals' agreement on their size shows little, and it's their changes between members that test them. The runs have a frozen core, and on our test molecules r²SCAN's 2p shifts of Al, Si, P and S were on average 6 to 7% larger than all-electron PySCF's, by up to 0.6 eV, and some metals' were off by as large a share or more. A small shift whose initial- and final-state parts nearly cancel can be off by a larger one. A member with unlike atoms of an element gives the sort that its note names. Unless the quantity names an element, that atom can be of another element from one member to the next, as the one that binds comes first. Outside metals each face has its own zero, its vacuum level, so a change of binding energy between faces includes that of their potentials, and spectra wouldn't show it as it stands. Members can differ in their site and coverage, and their own records have the known errors."], "members": [{"member": "bare Ru(0001)", "note": "1s of C in SiMe3(OEt), bonded to 3 H and Si; its own record has a doubt; its sort is unchecked against measurements. With a hole in every cell the work function is under 2 eV, so the species probably draws too many electrons.", "r²SCAN": 285.17, "RPBE": 285.1, "PBEsol": 285.02}, {"member": "Ru(0001), with a quarter layer of O in hcp hollows (2×2)", "note": "1s of C in SiMe3(OEt) (which has no bond to the surface), bonded to 3 H and Si; the mean of 2 at 284.43 and 1 at 283.74 in r²SCAN; its own record has a doubt; its sort is unchecked against measurements. With a hole in every cell the work function is under 2 eV, so the species probably draws too many electrons.", "r²SCAN": 284.2, "RPBE": 284.31, "PBEsol": 284.19}], "agreement": {"margin": 0.1, "all methods": {"on_each_member's_sign": {"agree": 2, "disagree": 0}, "on_each_pair's_order": {"agree": 1, "disagree": 0}}, "RPBE against r²SCAN": {"on_each_member's_sign": {"agree": 2, "disagree": 0}, "on_each_pair's_order": {"agree": 1, "disagree": 0}, "mean_difference": 0.02, "mean_absolute_difference_as_percent_of_the_mean_size": 0.0, "mean_absolute_difference_in_changes_between_members_as_percent_of_their_mean_size": 18.6}, "PBEsol against r²SCAN": {"on_each_member's_sign": {"agree": 2, "disagree": 0}, "on_each_pair's_order": {"agree": 1, "disagree": 0}, "mean_difference": -0.08, "mean_absolute_difference_as_percent_of_the_mean_size": 0.0, "mean_absolute_difference_in_changes_between_members_as_percent_of_their_mean_size": 14.4}}}, {"quantity": "shift from free SiMe3(OEt)'s C bonded to 3 H and Si, in eV", "methods_and_checks": ["Plane-wave PAW DFT in VASP 6.6.1, as the difference of total energies with and without a core hole, corrected on a surface for the hole's periodic images. Each functional takes the same structure, which r²SCAN+rVV10 in our DFT code relaxed, mostly from a learned potential's proposal. Each element's binding energies are tied to one measured line, so the functionals' agreement on their size shows little, and it's their changes between members that test them. The runs have a frozen core, and on our test molecules r²SCAN's 2p shifts of Al, Si, P and S were on average 6 to 7% larger than all-electron PySCF's, by up to 0.6 eV, and some metals' were off by as large a share or more. A small shift whose initial- and final-state parts nearly cancel can be off by a larger one. A member with unlike atoms of an element gives the sort that its note names. Unless the quantity names an element, that atom can be of another element from one member to the next, as the one that binds comes first. Outside metals each face has its own zero, its vacuum level, so a change of binding energy between faces includes that of their potentials, and spectra wouldn't show it as it stands. Members can differ in their site and coverage, and their own records have the known errors."], "members": [{"member": "bare Ru(0001)", "note": "1s of C in SiMe3(OEt), bonded to 3 H and Si; counted from free SiMe3(OEt)'s C bonded to 3 H and Si; its own record has a doubt; its sort is unchecked against measurements. With a hole in every cell the work function is under 2 eV, so the species probably draws too many electrons.", "r²SCAN": 0.45, "RPBE": 0.23, "PBEsol": 0.38}, {"member": "Ru(0001), with a quarter layer of O in hcp hollows (2×2)", "note": "1s of C in SiMe3(OEt) (which has no bond to the surface), bonded to 3 H and Si; the mean of 2 at -0.14 and 1 at -0.77 in r²SCAN; counted from free SiMe3(OEt)'s C bonded to 3 H and Si and free SiMe3(OEt)'s C bonded to 3 H and Si (the one at 289.72 eV in r²SCAN, 1.86 Å from its heavy neighbour); its own record has a doubt; its sort is unchecked against measurements. With a hole in every cell the work function is under 2 eV, so the species probably draws too many electrons.", "r²SCAN": -0.35, "RPBE": -0.4, "PBEsol": -0.32}], "agreement": {"margin": 0.1, "all methods": {"on_each_member's_sign": {"agree": 2, "disagree": 0}, "on_each_pair's_order": {"agree": 1, "disagree": 0}}, "RPBE against r²SCAN": {"on_each_member's_sign": {"agree": 2, "disagree": 0}, "on_each_pair's_order": {"agree": 1, "disagree": 0}, "mean_difference": -0.135, "mean_absolute_difference_as_percent_of_the_mean_size": 33.8, "mean_absolute_difference_in_changes_between_members_as_percent_of_their_mean_size": 21.2}, "PBEsol against r²SCAN": {"on_each_member's_sign": {"agree": 2, "disagree": 0}, "on_each_pair's_order": {"agree": 1, "disagree": 0}, "mean_difference": -0.02, "mean_absolute_difference_as_percent_of_the_mean_size": 12.5, "mean_absolute_difference_in_changes_between_members_as_percent_of_their_mean_size": 12.5}}}, {"quantity": "shift from free SiMe3(OEt)'s C bonded to 2 H, O and C, in eV", "methods_and_checks": ["Plane-wave PAW DFT in VASP 6.6.1, as the difference of total energies with and without a core hole, corrected on a surface for the hole's periodic images. Each functional takes the same structure, which r²SCAN+rVV10 in our DFT code relaxed, mostly from a learned potential's proposal. Each element's binding energies are tied to one measured line, so the functionals' agreement on their size shows little, and it's their changes between members that test them. The runs have a frozen core, and on our test molecules r²SCAN's 2p shifts of Al, Si, P and S were on average 6 to 7% larger than all-electron PySCF's, by up to 0.6 eV, and some metals' were off by as large a share or more. A small shift whose initial- and final-state parts nearly cancel can be off by a larger one. A member with unlike atoms of an element gives the sort that its note names. Unless the quantity names an element, that atom can be of another element from one member to the next, as the one that binds comes first. Outside metals each face has its own zero, its vacuum level, so a change of binding energy between faces includes that of their potentials, and spectra wouldn't show it as it stands. Members can differ in their site and coverage, and their own records have the known errors."], "members": [{"member": "bare Ru(0001)", "note": "1s of C in SiMe3(OEt), bonded to 2 H, O and C; counted from free SiMe3(OEt)'s C bonded to 2 H, O and C; its sort is unchecked against measurements", "r²SCAN": -0.68, "RPBE": -0.84, "PBEsol": -0.69}, {"member": "Ru(0001), with a quarter layer of O in hcp hollows (2×2)", "note": "1s of C in SiMe3(OEt) (which has no bond to the surface), bonded to 2 H, O and C; counted from free SiMe3(OEt)'s C bonded to 2 H, O and C; its sort is unchecked against measurements", "r²SCAN": -0.5, "RPBE": -0.61, "PBEsol": -0.52}], "agreement": {"margin": 0.1, "all methods": {"on_each_member's_sign": {"agree": 2, "disagree": 0}, "on_each_pair's_order": {"agree": 1, "disagree": 0}}, "RPBE against r²SCAN": {"on_each_member's_sign": {"agree": 2, "disagree": 0}, "on_each_pair's_order": {"agree": 1, "disagree": 0}, "mean_difference": -0.135, "mean_absolute_difference_as_percent_of_the_mean_size": 22.9, "mean_absolute_difference_in_changes_between_members_as_percent_of_their_mean_size": 27.8}, "PBEsol against r²SCAN": {"on_each_member's_sign": {"agree": 2, "disagree": 0}, "on_each_pair's_order": {"agree": 1, "disagree": 0}, "mean_difference": -0.015, "mean_absolute_difference_as_percent_of_the_mean_size": 2.5, "mean_absolute_difference_in_changes_between_members_as_percent_of_their_mean_size": 5.6}}}, {"quantity": "shift from free SiMe3(OEt)'s C bonded to 3 H and C, in eV", "methods_and_checks": ["Plane-wave PAW DFT in VASP 6.6.1, as the difference of total energies with and without a core hole, corrected on a surface for the hole's periodic images. Each functional takes the same structure, which r²SCAN+rVV10 in our DFT code relaxed, mostly from a learned potential's proposal. Each element's binding energies are tied to one measured line, so the functionals' agreement on their size shows little, and it's their changes between members that test them. The runs have a frozen core, and on our test molecules r²SCAN's 2p shifts of Al, Si, P and S were on average 6 to 7% larger than all-electron PySCF's, by up to 0.6 eV, and some metals' were off by as large a share or more. A small shift whose initial- and final-state parts nearly cancel can be off by a larger one. A member with unlike atoms of an element gives the sort that its note names. Unless the quantity names an element, that atom can be of another element from one member to the next, as the one that binds comes first. Outside metals each face has its own zero, its vacuum level, so a change of binding energy between faces includes that of their potentials, and spectra wouldn't show it as it stands. Members can differ in their site and coverage, and their own records have the known errors."], "members": [{"member": "bare Ru(0001)", "note": "1s of C in SiMe3(OEt), bonded to 3 H and C; counted from free SiMe3(OEt)'s C bonded to 3 H and C; its sort is unchecked against measurements", "r²SCAN": -0.7, "RPBE": -0.86, "PBEsol": -0.73}, {"member": "Ru(0001), with a quarter layer of O in hcp hollows (2×2)", "note": "1s of C in SiMe3(OEt) (which has no bond to the surface), bonded to 3 H and C; counted from free SiMe3(OEt)'s C bonded to 3 H and C; its sort is unchecked against measurements", "r²SCAN": -0.91, "RPBE": -1.07, "PBEsol": -0.95}], "agreement": {"margin": 0.1, "all methods": {"on_each_member's_sign": {"agree": 2, "disagree": 0}, "on_each_pair's_order": {"agree": 1, "disagree": 0}}, "RPBE against r²SCAN": {"on_each_member's_sign": {"agree": 2, "disagree": 0}, "on_each_pair's_order": {"agree": 1, "disagree": 0}, "mean_difference": -0.16, "mean_absolute_difference_as_percent_of_the_mean_size": 19.9, "mean_absolute_difference_in_changes_between_members_as_percent_of_their_mean_size": 0.0}, "PBEsol against r²SCAN": {"on_each_member's_sign": {"agree": 2, "disagree": 0}, "on_each_pair's_order": {"agree": 1, "disagree": 0}, "mean_difference": -0.035, "mean_absolute_difference_as_percent_of_the_mean_size": 4.3, "mean_absolute_difference_in_changes_between_members_as_percent_of_their_mean_size": 4.8}}}]}